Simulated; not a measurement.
{"formula": "Zr6FeIn2", "space_group": "P-62m", "property": "Bader charges", "method": {"name": "r²SCAN, with Bader's analysis of the density", "program": "our DFT code", "known_error": "In our tests on over 100 crystals, our DFT code's and VASP's mean charges of an element differed by 0.01 e in the median, and by about 0.3 e at most, in perchlorates, where our DFT code's match a calculation with all the electrons."}, "notes": ["A Bader charge is not an oxidation state: in a salt it's usually smaller, and in an alloy it also counts how the atoms share the space.", "Our own script averages the atoms' charges, and gives any maximum of the density on a bond between two like atoms of a non-metal or metalloid to those atoms.", "Electrons between the atoms, as in an electride, count as an atom's unless the density has a maximum there.", "The remaining notes are on the crystal's structure and ground state.", "r²SCAN puts the magnetic metals Cr, Fe and Co too low in energy beside many of their compounds, so one that has been made can seem unstable, most of all where that element is among its competing phases.", "r²SCAN can give a metal moments that are too large, or that the real one lacks, and can choose the wrong order."], "values": {"mean_charges_e": {"Zr": 0.88, "Fe": -2.15, "In": -1.58}, "mean_basin_volumes_Å3": {"Zr": 19.0, "Fe": 22.2, "In": 29.6}}, "structure": {"cell": {"a": 8.15, "c": 3.396}, "sites": [["Zr", "3f", 0.3847, 0, 0], ["Zr", "3g", 0.7573, 0, 0.5], ["Fe", "1a", 0, 0, 0], ["In", "2d", "1/3", "2/3", 0.5]], "relaxed_in": "r²SCAN", "starting_structure": "a calculated one from the Alexandria database"}, "ground_state": {"method": "r²SCAN", "program": "our DFT code", "energy_above_hull_meV_per_atom": 53, "magnetic_order": "antiferromagnetic"}, "run_times": {"this_property": ["Our DFT code, r²SCAN single point with Bader charges (18 atoms, 240 k-points, spin-polarised): 2.0 min on 16 vCPUs (AMD EPYC)."]}}